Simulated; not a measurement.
{"formula": "Ca2CrTaO6", "space_group": "I4/m", "property": "magnetocrystalline anisotropy and orbital moments", "method": {"name": "r²SCAN with spin–orbit coupling, in the projected form, by second variation", "program": "dft", "known_error": "On insulators with first-row d³ or high-spin d⁵ ions in our tests, it missed the measured anisotropy by up to 0.35 meV per magnetic atom. On eight of those in the DFT code, second variation missed by up to 0.13 meV, which was half of that crystal's measured value, and gave the wrong sign for one with a tiny anisotropy. r²SCAN has no unique form for spins that can tilt. On 60 random magnets with small cells, in the DFT code but with older PAW data and coarser k-meshes, the spin–orbit part in its multicollinear form, which we trust less, differed from the projected form's by a median of 21%, and had the other sign for 6. In the projected form, second variation came within 10% of self-consistent runs for 56 of the 58 of those that had both."}, "notes": ["Spin–orbit coupling is added to the collinear state by second variation. In r²SCAN the spin moments within atomic spheres are Cr ±2.34 μB. This calculation leaves out the U, so its moments and gap differ from the ground state's. Without spin–orbit coupling, and on a rough k-mesh, the gap is about 2.4 eV.", "With so heavy an element, second variation can be a third off a self-consistent result.", "The anisotropy is for 0 K, and includes the dipolar energy. We haven't tested the orbital moments against measurements.", "The remaining notes are on the crystal's structure and ground state.", "In our tests on oxides, the gap in r²SCAN with a U missed measured ones by 0.5 eV on average, and was about as often too wide as too narrow.", "r²SCAN+U can choose the wrong magnetic order, or give one to a crystal that really has none."], "caution": "Some of these results are doubtful; see the notes after them.", "structure": {"cell": {"a": 5.425, "c": 7.851}, "sites": [["Ca", "4d", 0, 0.5, 0.25], ["Cr", "2a", 0, 0, 0], ["Ta", "2b", 0, 0, 0.5], ["O", "4e", 0, 0, 0.2496], ["O", "8h", 0.1885, 0.3118, 0]], "relaxed_in": "r²SCAN+U (U = 1 eV on Cr)", "starting_structure": "a calculated one from the Open Quantum Materials Database"}, "values": {"anisotropy_constant_MJ_per_m3": -0.05, "anisotropy_energy_meV_per_magnetic_atom": -0.036, "easy_plane_at_right_angles_to": "c", "direction_is_clear_of_the_known_error": false, "orbital_moments_μB": {"spins along c": {"Cr": -0.033}, "spins along a": {"Cr": -0.031}}}, "ground_state": {"method": "r²SCAN+U", "program": "dft", "energy_above_hull_meV_per_atom": 27, "magnetic_order": "antiferromagnetic"}, "notes_on_the_results": {"notes": ["In the calculated order, spins are parallel out to 5.42 Å, and opposed in all of the Cr–Cr pairs at 5.49 Å and in none at 7.67 Å. The real crystal's pattern can be another.", "The spins come out lying in the plane at right angles to c. Along c they cost 0.0362 meV per magnetic atom more, so K = −0.050 MJ/m³, to within about 0.001 from the k-points and their smearing. K is less than semilocal functionals usually miss by in an insulator, so which direction is easier isn't settled.", "In meV per magnetic atom, the energy along a less that along c is made of −0.0222 from spin–orbit coupling in second variation and −0.0140 from the dipolar fields between the atoms (without a sample's shape). Half the change in each element's spin–orbit energy is Ca −0.0003, Cr −0.0107, Ta −0.0096, O −0.0020. That splits what two elements cause together equally between them, and would add up to the first part if second order were exact.", "Orbital moments are means over a site's atoms, projected on orthogonalised (Löwdin) atomic orbitals, in second variation, and positive where parallel to the atom's spin.", "The dipolar part is summed over the spin density of the run without spin–orbit coupling. It leaves out each atom's field on itself, taking an atom to be all the points that lie nearest to it. With touching spheres as the atoms, it would be −0.0145 meV per magnetic atom, in place of −0.0140.", "In its projected form, r²SCAN sees the spin density only along the direction that is being tested, so a tilt of the spins away from that direction has no exchange field.", "The finest k-mesh has 432 points, with a smearing of 0.05 eV. The directions are compared by their free energies at that smearing. The PAW data and the cutoff, of 594 eV, are the defaults of the DFT code.", "The remaining notes are on the crystal's structure and ground state.", "The crystal lies 27 meV per atom above another structure of this formula, one from the Materials Project in space group P2_1/c."]}, "run_times": {"this_property": ["r²SCAN single point (20 atoms, 54 k-points, spin-polarised): 14 s on 4 vCPUs (Intel Xeon).", "NumPy and SciPy, dipolar sum over the spin density: 10 s on 4 vCPUs (Intel Xeon).", "r²SCAN single point with force-theorem magnetic anisotropy, continued from the converged state (20 atoms, 54 k-points, 432-point k-mesh for the non-self-consistent bands, spin-polarised): 3.0 min on 4 vCPUs (Intel Xeon).", "Together these used 14 vCPU-minutes."]}}